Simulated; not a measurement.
{"conductor": "TiSi2 (C54)", "space_group": "Fddd", "boundary": "(112) twin boundary", "disorientation_deg": 92, "series": ["The resistance of grain boundaries in TiSi2 (C54): twins by 180° about the boundary's normal", "The resistance of the (112) twin boundary in C54 conductors"], "method": "Landauer transmission at zero bias between two semi-infinite perfect crystals, from plane-wave PAW DFT in our DFT code, in r²SCAN, PBEsol and LAK (the meta-GGA of Lebeda, Aschebrock and Kümmel), all on one structure. The junction's potential comes from a slab of 204 atoms, with about 15 Å or more of each crystal, k-points that span 38 Å or more, a Gaussian smearing of 0.1 eV and no search for lower electronic states. The program then solved that slab again with Fermi–Dirac occupations at 300 K, on k-points that it chose for an error of 1% in the resistance (240 inequivalent ones in r²SCAN, where the table of runs counts the first run's). Each crystal's potential comes from a bulk run of its own. The plane waves fade out smoothly around 360 eV in r²SCAN, 330 eV in PBEsol and 570 eV in LAK. The conductance per area, G, is averaged over the electrons' energies at 300 K, with the atoms at rest, and is summed over 566 inequivalent k-points in r²SCAN, which the program refined. With G₁ and G₂ the perfect crystals' ballistic conductances, the specific resistance is 1/G − (1/G₁ + 1/G₂)/2, a formula that takes the arriving electrons' directions to be randomised. 1 fΩ m² is 10⁻¹⁵ Ω m².", "structure_found_by": "The clean boundary is flat, ordered and at 0 K. 1,133 trials on interatomic potentials, ranked by the learned potential PET-MAD, proposed its forms, at the crystal's own composition. r²SCAN relaxed the best in a periodic bicrystal, whose boundaries are about 15 Å apart, and this is the lowest that ended soundly, or the simplest that ties with it. It was then set between two perfect crystals at r²SCAN's lattice, which were held at the offset of that bicrystal's grains, and r²SCAN relaxed the 21 Å between them again, in a slab with about 7 Å or more of each.", "tests": "On 15 ordered grain boundaries in 11 conductors, 25 Å of each crystal in the slab changed the resistance by at most 0.5%. Relaxing a region about 10 Å thicker around each of those boundaries changed its resistance by at most 2%. As a second code, SIESTA with TBtrans repeated 200 of our smaller ordered boundaries in PBEsol, on the same structures and by the same formula. Of those, 95 had a guest, and 183 were drawn at random. It gave no result on 2 more. Our DFT code's whole resistance differed from SIESTA's by a median 1.3%, and by at most 20%.", "lab_check": "We found no usable measurement of the resistance of a boundary or fault in such a compound. On elemental metals' clean boundaries this method missed its lab check, as in earlier studies, since real polycrystals resisted up to several times as much.", "results": {"r²SCAN": {"specific_resistance_fOhm_m2": 1.56, "conductance_per_fOhm_m2": 0.3152, "perfect_crystal's_ballistic_conductance_per_fOhm_m2": 0.621, "percent_of_channels_reflected": 49.3, "program's_estimate_of_the_k_sum's_error_in_the_conductance_percent": 0.7}, "PBEsol": {"specific_resistance_fOhm_m2": 1.54, "conductance_per_fOhm_m2": 0.3177, "perfect_crystal's_ballistic_conductance_per_fOhm_m2": 0.621, "percent_of_channels_reflected": 48.8, "program's_estimate_of_the_k_sum's_error_in_the_conductance_percent": 0.7}, "LAK": {"specific_resistance_fOhm_m2": 1.54, "conductance_per_fOhm_m2": 0.3188, "perfect_crystal's_ballistic_conductance_per_fOhm_m2": 0.625, "percent_of_channels_reflected": 49.0, "program's_estimate_of_the_k_sum's_error_in_the_conductance_percent": 0.7}}, "range_across_methods_as_percent_of_their_mean": 1.6, "resistivity_that_one_such_boundary_across_a_line_every_10_nm_would_add_uOhm_cm": {"r²SCAN": 15.6, "PBEsol": 15.4, "LAK": 15.4}, "copper_calculated_likewise": {"boundary": "Σ5 (210)[001] symmetric tilt boundary", "specific_resistance_fOhm_m2": {"r²SCAN": 0.142, "PBEsol": 0.14, "LAK": 0.146}, "this_boundary's_over_that": {"r²SCAN": 11, "PBEsol": 11, "LAK": 11}}, "the_boundary": {"about": "In r²SCAN, for the clean boundary in the periodic bicrystal. A bond joins unlike atoms within 3.47 Å. An atom is disturbed if its neighbours lie, as a root mean square, over a tenth of the shortest bond from their places in either grain.", "lattice_constants_A": [4.779, 8.228, 8.521], "energy_J_m2": 1.126, "excess_volume_A3_per_A2": 0.14, "repeat's_area_A2": 56.5, "the_boundary's_plane_is": "no mirror or glide plane", "disturbed_atoms_per_nm2": 35.4, "net_bonds_missing_per_nm2": 5.3, "shortest_distances_A": {"bicrystal": {"Si–Si": 2.33, "Si–Ti": 2.49, "Ti–Ti": 2.97}, "bulk": {"Si–Si": 2.52, "Si–Ti": 2.55, "Ti–Ti": 3.19}}}, "its_electrons": {"method": "r²SCAN", "percent_reflected_at_0.15_eV_below_the_Fermi_level_at_it_and_0.15_eV_above": [49, 49, 49], "least_and_most_Bader_charge_e": {"between_the_crystals": {"Si": [-0.9, -0.44], "Ti": [1.22, 1.28]}, "in_the_lower_crystal": {"Ti": 1.25, "Si": -0.62}}}, "structure": {"repeat_in_the_plane_A": [[4.7576, 0.0, 0.0], [0.0427, 11.8711, 0.0]], "lower_crystal": {"fills_the_heights_below_A": 4.744, "vectors_A": [[-4.7576, 0.0, 0.0], [-0.0427, -11.8711, 0.0], [-1.2001, -4.497, 1.4832]], "atoms_A": [["Ti", 0.955, 10.191, 12.901], ["Ti", 2.134, 10.282, 9.935], ["Si", 4.469, 9.905, 6.486], ["Si", 2.156, 10.84, 7.45], ["Si", 4.535, 9.311, 8.934], ["Si", -0.267, 11.253, 10.936]]}, "atoms_between_A": [["Si", 4.447, 5.499, 5.003], ["Si", 0.866, 2.532, 5.004], ["Ti", 2.112, 8.933, 5.484], ["Ti", 0.894, 0.03, 5.485], ["Si", 2.126, 6.432, 5.961], ["Si", 3.311, 3.466, 5.969], ["Si", 3.252, 1.001, 6.488], ["Si", 4.471, 9.908, 6.481], ["Ti", 0.908, 4.434, 6.973], ["Ti", 4.486, 7.408, 6.961], ["Si", 0.938, 1.936, 7.453], ["Si", 2.158, 10.841, 7.458], ["Si", 3.263, 5.409, 7.962], ["Si", 2.088, 8.376, 7.969], ["Ti", 3.29, 2.91, 8.452], ["Ti", 4.519, 11.808, 8.455], ["Si", 0.948, 6.34, 8.914], ["Si", 4.53, 9.308, 8.916], ["Si", 0.873, 3.883, 9.463], ["Si", 2.077, 0.908, 9.464], ["Ti", 2.162, 10.282, 9.947], ["Ti", 3.296, 7.323, 9.947], ["Si", 3.292, 4.815, 10.398], ["Si", 4.522, 1.832, 10.403], ["Si", 0.89, 8.297, 10.889], ["Si", 4.555, 11.235, 10.942], ["Ti", 0.869, 5.796, 11.39], ["Ti", 2.105, 2.82, 11.467], ["Si", 2.256, 0.3, 11.914], ["Si", 3.384, 9.237, 11.946], ["Si", 4.398, 3.802, 12.418], ["Si", 3.186, 6.797, 12.444], ["Ti", 4.672, 1.281, 12.876], ["Ti", 1.033, 10.174, 12.889], ["Si", 2.136, 4.763, 13.275], ["Si", 0.835, 7.632, 13.291], ["Si", 2.365, 2.126, 13.917], ["Si", 3.589, 11.113, 14.025], ["Ti", 3.085, 8.62, 14.454], ["Ti", 4.264, 5.66, 14.497], ["Si", 0.189, 3.092, 14.693], ["Si", 1.326, 0.133, 14.711], ["Si", 1.79, 4.818, 15.596], ["Si", 0.63, 7.699, 15.633], ["Ti", 3.763, 1.218, 15.938], ["Ti", 0.29, 10.181, 16.045], ["Si", 2.904, 6.805, 16.463], ["Si", 3.817, 3.815, 16.6], ["Si", 2.761, 9.246, 16.96], ["Si", 1.456, 0.365, 17.079], ["Ti", 1.496, 2.889, 17.405], ["Ti", 0.431, 5.808, 17.518], ["Si", 3.829, 11.297, 17.944], ["Si", 0.309, 8.306, 18.022], ["Si", 3.887, 1.864, 18.457], ["Si", 2.746, 4.838, 18.568], ["Ti", 1.519, 10.327, 18.95], ["Ti", 2.732, 7.35, 18.964], ["Si", 0.301, 3.883, 19.456], ["Si", 1.439, 0.963, 19.491], ["Si", 3.917, 9.348, 19.988], ["Si", 0.363, 6.358, 19.993], ["Ti", 3.891, 11.853, 20.44], ["Ti", 2.698, 2.936, 20.458], ["Si", 1.487, 8.403, 20.933], ["Si", 2.676, 5.429, 20.978], ["Si", 1.542, 10.868, 21.451], ["Si", 0.322, 1.966, 21.475], ["Ti", 0.314, 4.462, 21.949], ["Ti", 3.89, 7.439, 21.943], ["Si", 3.861, 9.94, 22.421], ["Si", 2.64, 1.028, 22.425], ["Si", 2.714, 3.491, 22.947], ["Si", 1.525, 6.468, 22.951], ["Ti", 0.286, 0.059, 23.424], ["Ti", 1.506, 8.966, 23.418], ["Si", 0.266, 2.56, 23.914], ["Si", 3.846, 5.527, 23.909], ["Si", 3.907, 7.993, 24.425], ["Si", 2.727, 10.959, 24.429], ["Ti", 1.487, 4.556, 24.911], ["Ti", 2.666, 1.587, 24.909], ["Si", 1.463, 7.059, 25.392], ["Si", 0.286, 10.028, 25.388]], "upper_crystal": {"fills_the_heights_above_A": 25.649, "vectors_A": [[4.7576, 0.0, 0.0], [0.0427, 11.8711, 0.0], [1.2001, 4.497, 1.4832]], "atoms_A": [["Ti", 3.845, 1.68, 27.874], ["Ti", 2.666, 1.59, 24.907], ["Si", 0.331, 1.966, 21.459], ["Si", 2.644, 1.031, 22.423], ["Si", 0.265, 2.561, 23.906], ["Si", 5.068, 0.619, 25.909]]}}, "run_times": ["r²SCAN relaxation between two leads, in our DFT code (140 atoms): 13 s on one H200.", "r²SCAN transmission in our DFT code (204 atoms): 448 s on one H200.", "PBEsol transmission in our DFT code (204 atoms): 388 s on one H200.", "LAK transmission in our DFT code (204 atoms): 1,578 s on one H200."]}